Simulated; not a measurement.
{"formula": "CuF2", "space_group": "P2_1/c", "property": "relaxed structure and ground state", "method": {"name": "vdW-DF-cx", "program": "VASP 6.6.1", "in_general": "The crystal is relaxed with density functional theory in VASP, a plane-wave PAW code, using vdW-DF-cx, a nonlocal van der Waals functional, with spin. DFT starts from a learned potential's guess (PET-MAD or PET-OMat) where that lies near the starting structure, and from the starting structure too where the guess goes far. A few collinear magnetic orders are tried wherever a moment survives, and the relaxation keeps the starting symmetry unless such an order lowers it. All this is at 0 K, for perfectly ordered crystals, without zero-point energy, spin–orbit coupling or a Hubbard U. VASP gives the energies, forces and stresses, and our own optimiser moves the atoms and the cell, with the stress corrected for the finite cutoff."}, "values": {"volume_Å3_per_atom": 11.68, "density_g_per_cm3": 4.81, "formation_energy_eV_per_atom": -1.521, "band_gap_eV": 0.5, "least_direct_gap_eV": 0.73, "magnetic_order": "antiferromagnetic", "net_spin_moment_μB_per_formula_unit": 0.0, "largest_atomic_spin_moment_μB": 0.6}, "structure": {"cell": {"a": 3.332, "b": 4.566, "c": 5.329, "beta": 120.18}, "sites": [["Cu", "2a", 0, 0, 0], ["F", "4e", 0.2479, 0.2012, 0.7907]], "relaxed_in": "vdW-DF-cx", "starting_structure": "a measured one from the Crystallography Open Database", "before_relaxation": {"space_group": "P2_1/c", "cell": {"a": 3.309, "b": 4.569, "c": 5.362, "beta": 121.11}, "sites": [["Cu", "2a", 0, 0, 0], ["F", "4e", 0.2558, 0.2032, 0.7951]]}}, "measured": ["Measured at an unlisted temperature: a = 3.309 Å, b = 4.569 Å, c = 5.362 Å and β = 121.11° (Fischer et al., Journal of Physics and Chemistry of Solids 35, 1683, 1974; COD 1533167). The relaxed volume is 1.0% larger. In the measured cell, the relaxed fractional coordinates put every atom within 0.03 Å of its measured place."], "notes_on_the_results": {"notes": ["Relaxed CuF₂: space group P2_1/c, 6 atoms in the primitive cell, 11.68 Å³ per atom, 4.81 g/cm³", "Neighbours: Cu has 6 F (2 at 1.91, 2 at 1.92 and 2 at 2.36 Å) [CuF₆ octahedron, uneven bonds, angles 78 to 102°]. F has 3 Cu (1 at 1.91, 1 at 1.92 and 1 at 2.36 Å, the nearest two 132° apart). The shortest Cu–Cu distance is 3.33 Å.", "The strongest bonds, judged by their lengths, form a three-dimensional network, which would be layers without the Cu–F bonds of 2.36 Å or more.", "Formation energy: −1.521 eV per atom, from fcc Cu (space group Fm-3m) and F₂ molecules.", "Magnetism: antiferromagnetic, with no net moment. Spins are opposed in all of the Cu–Cu pairs at 3.33 Å and in all at 3.51 Å. The spins form alternating (1 0 −2) layers, 2.5 Å apart. The moments within atomic spheres, whose radii are about 0.4 of each atom's shortest bond and so grow with it, are Cu ±0.60 μB.", "This is the lowest state found from 18 collinear starts. On one structure close to the final one, rougher runs with fewer k-points give the states these energies in meV per Cu, by the share of Cu–Cu pairs that are opposed: this order (all at 3.34 Å and all at 3.50 Å), −38; none at 3.34 Å and all at 3.50 Å, −28; none at 3.34 Å and half at 3.50 Å, −21; all at 3.34 Å and half at 3.50 Å, −10.8; parallel, 0. With each relaxed and with the full k-points, this state lies 28 meV per Cu below parallel spins. The list leaves out further states, from +16.4 up. In the list, the state at 0 is a metal.", "Band gap (vdW-DF-cx): 0.50 eV, indirect. The least direct gap is 0.73 eV. That is in the zone of the magnetic cell, which is twice as large as the crystal's primitive cell and folds its bands."]}, "run_times": {"this_calculation": ["VASP, vdW-DF-cx single point, 24 runs: from 17 s (6 atoms, 180 k-points, light settings) to 3.9 min (12 atoms, 144 k-points, spin-polarised) on 16 vCPUs, summing to 30 min.", "VASP, vdW-DF-cx single point, 5 runs (24 atoms, spin-polarised): from 2.6 min (48 k-points, light settings) to 15 min (224 k-points) on 32 vCPUs (AMD EPYC), summing to 28 min.", "The learned potential PET-OMat, finite-difference Hessian to precondition DFT's relaxation, 14 runs: from 7 s (6 atoms) to 15 s (12 atoms) on 4 vCPUs, summing to 2.7 min.", "VASP, vdW-DF-cx relaxation, 13 runs: from 3.5 min (6 atoms, 648 k-points, spin-polarised, 3 steps) to 30 min (12 atoms, 150 k-points, spin-polarised, 12 steps) on 16 vCPUs, summing to 2.4 h.", "VASP, vdW-DF-cx relaxation, 2 runs (24 atoms, 80 k-points, spin-polarised): 15 min (3 steps) and 42 min (9 steps) on 32 vCPUs (AMD EPYC).", "VASP, vdW-DF-cx single point with band energies (12 atoms, 150 k-points, bands at 361 k-points, spin-polarised): 13 min on 16 vCPUs (Intel Xeon).", "Together these used 95 vCPU-hours."]}}